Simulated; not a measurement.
{"formula": "Co2NiPd8", "space_group": "C2/m", "property": "magnetic ground state among collinear orders", "method": {"name": "r²SCAN", "program": "dft", "known_error": "On metals of V to Ni other than oxides and halides in our tests, it told rightly whether a magnet has a net moment or is an antiferromagnet in 82 of 96, made strong magnets' net moments 14% too large on average, and gave moments to 13 of 22 that have no magnetic order. Its competing phases and elements may have used any of our builds. Put on one zero, their energies agreed within 0.13 meV per atom in nine of ten, but about one magnetic run in fifty ended in another state."}, "notes": ["The moments are spins alone, and a site's is that within a sphere whose radius is about 0.4 of its atom's shortest bond.", "A label such as Pd1 counts that element's sites, in the structure's order.", "Moments that are too large can reverse the polarisation's sign, as they do in iron.", "r²SCAN puts the magnetic metals Cr, Fe and Co too low in energy beside many of their compounds, so one that has been made can seem unstable, most of all where that element is among its competing phases.", "In our tests r²SCAN made most magnetic metals' net moments too large, a few by over half. A weak moment can be several times too large, and even a large one may not be real."], "caution": "Some of these results are doubtful; see the notes after them.", "structure": {"cell": {"a": 13.732, "b": 3.887, "c": 6.011, "beta": 104.9}, "sites": [["Co", "4i", 0.2731, 0, 0.364], ["Ni", "2a", 0, 0, 0], ["Pd", "4i", 0.0965, 0, 0.4561], ["Pd", "4i", 0.1797, 0, 0.917], ["Pd", "4i", 0.3589, 0, 0.8063], ["Pd", "4i", 0.4536, 0, 0.2682]], "relaxed_in": "r²SCAN", "starting_structure": "a calculated one from the Alexandria database"}, "values": {"magnetic_order": "ferromagnetic", "kind_of_order_is_decided_in_this_method": true, "net_moment_μB_per_formula_unit": 7.9, "magnetisation_T": 0.59, "site_moments_μB": {"Co": 2.31, "Ni": 1.16, "Pd1": 0.3, "Pd2": 0.34, "Pd3": 0.31, "Pd4": 0.29}, "spin_polarisation_at_fermi_level_percent": -69, "list_of_orders": [{"order": "parallel spins", "energy_meV_per_magnetic_atom": 0}, {"order": "spins opposed in none of the Co–Co pairs at 2.72 Å, half of the Co–Ni pairs at 3.82 Å and half at 4.67 Å", "energy_meV_per_magnetic_atom": 35}, {"order": "spins opposed in none of the Co–Co pairs at 2.72 Å, none of the Co–Ni pairs at 3.82 Å and half at 4.67 Å", "energy_meV_per_magnetic_atom": 56}, {"order": "Co opposed to Ni (spins opposed in none of the Co–Co pairs at 2.72 Å, all of the Co–Ni pairs at 3.82 Å and all at 4.67 Å)", "energy_meV_per_magnetic_atom": 59}, {"order": "spins opposed in all of the Co–Co pairs at 2.72 Å, half of the Co–Ni pairs at 3.82 Å and half at 4.67 Å", "energy_meV_per_magnetic_atom": 80}]}, "ground_state": {"method": "r²SCAN", "program": "dft", "energy_above_hull_meV_per_atom": 27}, "notes_on_the_results": {"notes": ["By their coarse meshes of k-points, the list's energies can be several meV off.", "The polarisation is averaged over about 0.1 eV, and is negative since it favours the minority spin.", "This is the lowest state found from 17 collinear starts. The list's distances and energies, per Co or Ni atom, are from rougher runs with fewer k-points, on the structure relaxed from parallel spins. With the two compared states relaxed and with the full k-points, the best other state lies 34 meV per Co or Ni atom higher. The list leaves out further states, from +62 up."]}}